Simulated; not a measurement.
{"formula": "Sn2SbAs", "space_group": "R3m", "property": "band gap", "method": {"name": "HSE06, without phonons or spin–orbit coupling, but for the values that name the coupling", "program": "dft", "known_error": "In our tests HSE06 closed several narrow gaps, of up to 0.3 eV, and an optical one of 0.75 eV. A zero can also be false where the real crystal has a lower symmetry."}, "values": {"band_gap_eV": 0.0, "band_gap_with_spin_orbit_eV": 0.0}, "structure": {"cell": {"a": 4.049, "c": 22.082}, "sites": [["Sn", "3a", 0, 0, 0], ["Sn", "3a", 0, 0, 0.1804], ["Sb", "3a", 0, 0, 0.4219], ["As", "3a", 0, 0, 0.5932]], "relaxed_in": "r²SCAN+rVV10", "starting_structure": "a calculated one from the Alexandria database"}, "ground_state": {"method": "r²SCAN+rVV10", "program": "dft", "energy_above_hull_meV_per_atom": 89, "band_gap_eV": 0.0, "band_gap_with_spin_orbit_eV": 0.0, "magnetic_order": "none"}, "notes_on_the_results": {"notes": ["When HSE06 is made self-consistent with spin–orbit coupling, there is still no gap."]}, "run_times": {"this_property": ["HSE06 single point with band energies (4 atoms, 196 k-points, bands at 7 k-points): 23 s on 16 vCPUs (AMD EPYC).", "r²SCAN+SOC single point with band energies (4 atoms, 256 k-points, with a search for the band edges over many further k-points): 8 s on 16 vCPUs (AMD EPYC).", "HSE06+SOC single point with band energies (4 atoms, 196 k-points, bands at 4 k-points): 2.0 min on 16 vCPUs (AMD EPYC).", "r²SCAN single point, 2 runs (4 atoms): 5 s (100 k-points) and 21 s (2,646 k-points) on 4 vCPUs (AMD EPYC).", "r²SCAN single point with band energies (4 atoms, 500 k-points, bands at 213 k-points): 14 s on 4 vCPUs (AMD EPYC).", "Together these used 43 vCPU-minutes."]}}